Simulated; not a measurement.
{"formula": "Y3Rh4In4", "space_group": "Immm", "property": "relaxed structure and formation energy", "method": {"name": "r²SCAN", "program": "dft", "known_error": "On alloys and other crystals with few anions or none in our tests, it missed measured formation enthalpies by 0.05 eV per atom and volumes by 1.5% on average. Its competing phases and elements may have used any of our builds. Put on one zero, their energies agreed within 0.13 meV per atom in nine of ten, but about one magnetic run in fifty ended in another state."}, "notes": ["A learned potential took the relaxation's first steps, and DFT finished it. No distortion of lower symmetry was looked for, except any that an order of spins or orbitals brings, so the crystal may be unstable against one.", "The hull is built from a list of measured and predicted phases of these elements, in the same method. Most of those were relaxed by a learned potential and then loosely by DFT, which in a few left the potential's cell as it was.", "In our tests the cohesive energies of 22 transition metals missed by 0.4 eV per atom on average, and a compound carries its elements' errors in proportion.", "The states at the Fermi level are averaged over about 0.1 eV.", "A label such as Y1 counts that element's sites, in the structure's order.", "The formation energy is relative to hcp Y (ferromagnetic in r²SCAN, unlike the real metal; the moments lower that metal by about 40 meV per Y atom), fcc Rh and tetragonal In.", "Our list of phases has no other structure of this formula, so none was compared."], "values": {"formation_energy_eV_per_atom": -0.69, "energy_above_hull_meV_per_atom": 98, "cohesive_energy_eV_per_atom": 4.66, "band_gap_eV": 0.0, "states_at_fermi_level_per_eV_per_atom": 0.5, "unenhanced_sommerfeld_coefficient_mJ_per_K2_per_mol_of_atoms": 1.19, "density_g_per_cm3": 8.16, "volume_Å3_per_atom": 21.06, "magnetic_order": "none", "dimensions_of_bonding": 3, "is_polar": false, "nearest_neighbours_Å": {"Rh–In": 2.64, "Y–Rh": 2.97}, "neighbours": {"Y1": "6 Rh (4 at 3.28 and 2 at 3.33 Å) and 8 In at 3.52 Å", "Y2": "6 Rh (2 at 2.97 and 4 at 2.99 Å), 6 In (4 at 3.25 and 2 at 3.43 Å) and 1 Y at 3.40 Å", "Rh1": "2 In at 2.64 Å, 1 Rh at 2.75 Å and 6 Y (4 at 2.99 and 2 at 3.28 Å)", "Rh2": "6 In (4 at 2.71 and 2 at 2.81 Å) and 3 Y (2 at 2.97 and 1 at 3.33 Å)", "In": "4 Rh (1 at 2.64, 2 at 2.71 and 1 at 2.81 Å), 3 In (1 at 3.06 and 2 at 3.23 Å) and 5 Y (2 at 3.25, 1 at 3.43 and 2 at 3.52 Å)"}, "lowest_mixture_of_other_formulas": [{"formula": "YRhIn", "space_group": "Pnma", "share_of_atoms": 0.636, "formation_energy_eV_per_atom": -0.839, "structure_is_by_analogy": true}, {"formula": "YRh4In3", "space_group": "P4/mmm", "share_of_atoms": 0.242, "formation_energy_eV_per_atom": -0.684, "structure_is_by_analogy": true}, {"formula": "YRhIn2", "space_group": "Cmcm", "share_of_atoms": 0.121, "formation_energy_eV_per_atom": -0.726, "structure_is_by_analogy": true}], "energy_above_that_mixture_meV_per_atom": 98}, "structure": {"cell": {"a": 4.078, "b": 7.898, "c": 14.382}, "sites": [["Y", "2a", 0, 0, 0], ["Y", "4j", 0.5, 0, 0.3817], ["Rh", "4h", 0, 0.1741, 0.5], ["Rh", "4i", 0, 0, 0.2318], ["In", "8l", 0, 0.3063, 0.3313]], "relaxed_in": "r²SCAN", "before_relaxation": {"source": "a calculated one from the Alexandria database", "space_group": "Immm", "cell": {"a": 3.854, "b": 8.018, "c": 15.249}, "sites": [["Y", "2a", 0, 0, 0], ["Y", "4j", 0.5, 0, 0.3884], ["Rh", "4h", 0, 0.1977, 0.5], ["Rh", "4i", 0, 0, 0.2404], ["In", "8l", 0, 0.306, 0.332]]}}, "notes_on_the_results": {"notes": ["No lower state came from starting with parallel spins."]}, "run_times": {"relaxation_and_ground_state": ["The learned potential PET-MAD, first guess at the structure, which DFT may not use (11 atoms): 11 s on 4 vCPUs (AMD EPYC).", "r²SCAN single point, 5 runs (11 atoms): from 18 s (135 k-points, light settings) to 47 s (384 k-points) on 4 vCPUs (Intel Xeon), summing to 2.6 min.", "r²SCAN relaxation, 2 runs (11 atoms, 192 k-points): 6 s (3 steps) and 14 s (10 steps) on 16 vCPUs (AMD EPYC).", "r²SCAN single point with band energies (11 atoms, 225 k-points, bands at 193 k-points): 19 s on 16 vCPUs (Intel Xeon).", "Together these used 21 vCPU-minutes."]}}